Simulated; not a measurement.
{"formula": "ScPt8", "space_group": "I4/mmm", "property": "plasma frequency and Fermi velocity", "method": {"name": "r²SCAN", "program": "The DFT code and BoltzTraP2 26.3.1", "known_error": "In our tests on 28 metals, its plasma frequencies missed the measured ones by 13% in the median and were mostly too high, most of all in the magnets Fe and FeSn, at 1.7 and 2.6 times the measured."}, "notes": ["BoltzTraP2 interpolated the bands from 7017 irreducible k-points. The sums over the Fermi surface are at 300 K, without spin–orbit coupling. The plasma frequency is Drude's, unscreened. All electrons are taken to have one mean free path λ, which isn't calculated. Correlations that make electrons heavier are left out."], "values": {"plasma_frequency_eV": 5.96, "rms_fermi_velocity_1e5_m_per_s": 4.43, "resistivity_times_mean_free_path_1e-16_ohm_m2": 7.19, "lowest_plasma_frequency_eV": 5.84, "highest_plasma_frequency_eV": 6.21, "resistivity_times_mean_free_path_along_best_axis_1e-16_ohm_m2": 6.66, "resistivity_times_mean_free_path_along_worst_axis_1e-16_ohm_m2": 7.49}, "structure": {"cell": {"a": 8.401, "c": 3.949}, "sites": [["Sc", "2a", 0, 0, 0], ["Pt", "8h", 0.3354, 0.3354, 0], ["Pt", "8i", 0.3312, 0, 0]], "relaxed_in": "r²SCAN", "starting_structure": "a calculated one, made by putting other elements into a structure from the Materials Project or the Crystallography Open Database and relaxing it with the learned potential PET-OMat"}, "ground_state": {"method": "r²SCAN", "program": "dft", "energy_above_hull_meV_per_atom": 0, "magnetic_order": "none"}, "notes_on_the_results": {"notes": ["The plasma frequency is 5.84 eV in the ab plane and 6.21 along c, with a root mean square of 5.96. On their own k-mesh, these sums have 1.07 states per eV and atom at the Fermi level.", "The resistivity times λ is 7.49 × 10⁻¹⁶ Ω m² in the ab plane and 6.66 along c, with a harmonic mean of 7.19."]}, "run_times": {"this_property": ["r²SCAN single point with band energies, 2 runs (9 atoms, 320 k-points): 13 s (bands at 78 k-points) and 16 s (bands at 150 k-points) on 4 vCPUs (AMD EPYC).", "r²SCAN single point with band energies, 16 runs (9 atoms, 320 k-points): from 10 s (bands at 320 k-points) to 29 s (bands at 938 k-points) on 16 vCPUs (AMD EPYC), summing to 5.0 min.", "BoltzTraP2, band interpolation and Boltzmann transport, 5 runs (9 atoms, 8 bands): from 12 s (78 irreducible k-points) to 69 s (2,418 irreducible k-points) on 4 vCPUs (AMD EPYC), summing to 2.1 min.", "BoltzTraP2, band interpolation and Boltzmann transport (9 atoms, 8 bands, 7,017 irreducible k-points): 5.3 min on 32 vCPUs (AMD EPYC).", "Together these used 4.3 vCPU-hours."]}}